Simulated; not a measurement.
{"formula": "Eu4Bi2O", "space_group": "I4/mmm", "property": "orbital make-up of the electronic states", "method": {"name": "r²SCAN+rVV10, with Löwdin's projections of the states", "program": "our DFT code", "known_error": "In our tests on 61 crystals, our DFT code and VASP agreed within 0.05 eV on a centre and 1 point on a share nine times in ten, but another choice of orbitals often changes a share by 10 to 60% of itself, and typically moves a centre by 0.1 eV, or by 0.3 for an early metal's d and 0.7 for a metal's p."}, "notes": ["Our DFT code projects the states on free atoms' orbitals, made orthogonal by Löwdin's method, and our own script averages over energy, so counts and shares are approximate.", "A shell's centre is the mean energy of the middle 80% of its filled states, over all its element's atoms, and its marks are the means around their 10% and 90% points. Its count includes its share of the bonds, so a formally empty shell has one too.", "What a shell has below the lowest energy that is counted, as in the 2s bands of N, O and F, is left out, so its count can be short.", "Energies are from the Fermi level, and states are counted down to −12 eV, or −17 for Bi 6s. A shell may have gaps between its marks, so its centre is a mean and needn't be a level. Weight in a distant band can pull a mark far out, and the centre too.", "Densities of states are of both spins, and are converged to about 5%, except beside narrow peaks and in dips. Those at the Fermi level are averaged over about 0.1 eV, so beside a steep edge they take in its tail.", "The rest of the states lies in shells that aren't named, such as most elements' outer s, or in no orbital, as between the atoms. Most metals' empty p shells aren't projected on, so their neighbours' counts and shares take in part of that weight.", "The d shell of Eu is wide enough to take in part of the neighbours' states, so its weight in the filled states and at the Fermi level can be too high.", "These states are calculated without spin–orbit coupling, which would split Bi 6p and Eu 4f.", "The remaining notes are on the crystal's structure and ground state.", "r²SCAN can make the volume of a compound of divalent Eu 5% too small."], "caution": "The crystal's structure or ground state is in some doubt; see the notes after the results.", "values": {"filled_shells": {"Eu 5d": {"electrons_per_atom": 1.3, "centre_eV": -3.14, "lower_mark_eV": -8.9, "upper_mark_eV": -0.9}, "Eu 4f": {"electrons_per_atom": 6.9, "centre_eV": -0.47, "lower_mark_eV": -0.6, "upper_mark_eV": -0.3}, "Bi 6s": {"electrons_per_atom": 1.5, "centre_eV": -10.87, "lower_mark_eV": -11.1, "upper_mark_eV": -10.7}, "Bi 6p": {"electrons_per_atom": 3.7, "centre_eV": -2.37, "lower_mark_eV": -3.3, "upper_mark_eV": -1.6}, "O 2p": {"electrons_per_atom": 4.8, "centre_eV": -4.86, "lower_mark_eV": -5.5, "upper_mark_eV": -3.9}}, "states_at_the_fermi_level_per_eV_per_atom": 0.073, "mean_states_per_eV_per_atom_in_ranges_from_the_fermi_level": {"−1.5 to 0 eV": 2.7, "−0.3 to 0 eV": 0.71, "0 to 0.3 eV": 0.12, "0 to 1.5 eV": 0.54}, "shares_at_the_fermi_level_percent": {"Eu 4f": 53, "Eu 5d": 32, "Bi 6p": 7, "O 2p": 2, "Bi 6s": 1, "the rest": 6}, "states_at_the_fermi_level_per_eV_per_atom_of_its_element": {"Eu 5d": 0.04, "Eu 4f": 0.068, "Bi 6s": 0.003, "Bi 6p": 0.017, "O 2p": 0.01}}, "structure": {"cell": {"a": 4.887, "c": 16.964}, "sites": [["Eu", "4c", 0, 0.5, 0], ["Eu", "4e", 0, 0, 0.1639], ["Bi", "4e", 0, 0, 0.3603], ["O", "2a", 0, 0, 0]], "relaxed_in": "r²SCAN+rVV10", "starting_structure": "a calculated one from the Materials Project"}, "ground_state": {"method": "r²SCAN+rVV10", "program": "our DFT code", "energy_above_hull_meV_per_atom": 0, "magnetic_order": "ferromagnetic", "kind_of_order_is_decided_in_this_method": false}, "notes_on_the_results": {"notes": ["Within 1.5 eV of the Fermi level the density of states, per eV and atom and averaged over about 0.1 eV, is highest (13.68) at −0.45 eV. It stays above half of that from −0.62 to −0.33 eV. Unaveraged, it is under 0.002, as in a gap or a very light band, from about −0.98 to −0.73 eV.", "The remaining notes are on the crystal's structure and ground state.", "The magnetic order is undecided, since the lowest states are too close to rank with confidence.", "r²SCAN puts europium's filled 4f states too high, which often closes a gap, and then makes its magnetic order unreliable. In that functional the crystal's electrons nearly fill whole bands, so the real one may well be a semiconductor.", "Spin–orbit coupling takes the ground state's density of states at the Fermi level from 0.07 to 0.17 per eV per atom.", "r²SCAN+rVV10 can choose the wrong magnetic order in a metal."]}, "run_times": {"this_property": ["Our DFT code, r²SCAN+rVV10 single point with density of states (7 atoms, 8×8×8 k-mesh, 14×14×14 k-mesh for the density of states, spin-polarised): 60 s on 16 vCPUs (AMD EPYC)."]}}